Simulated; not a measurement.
{"formula": "Ca3Ag2Ga4", "space_group": "C2/m", "property": "plasma frequency and Fermi velocity", "method": {"name": "r²SCAN", "program": "The DFT code and BoltzTraP2 26.3.1", "known_error": "In our tests on 28 metals, its plasma frequencies missed the measured ones by 13% in the median and were mostly too high, most of all in the magnets Fe and FeSn, at 1.7 and 2.6 times the measured."}, "notes": ["BoltzTraP2 interpolated the bands from 6238 irreducible k-points. The sums over the Fermi surface are at 300 K, without spin–orbit coupling. The plasma frequency is Drude's, unscreened. All electrons are taken to have one mean free path λ, which isn't calculated. Correlations that make electrons heavier are left out."], "structure": {"cell": {"a": 10.818, "b": 4.518, "c": 8.698, "beta": 113.13}, "sites": [["Ca", "2a", 0, 0, 0], ["Ca", "4i", 0.3204, 0, 0.3494], ["Ag", "4i", 0.4062, 0, 0.736], ["Ga", "4i", 0.0189, 0, 0.3629], ["Ga", "4i", 0.2559, 0, 0.9222]], "relaxed_in": "r²SCAN", "starting_structure": "a calculated one from the Alexandria database"}, "values": {"plasma_frequency_eV": 3.72, "rms_fermi_velocity_1e5_m_per_s": 5.47, "resistivity_times_mean_free_path_1e-16_ohm_m2": 21.1, "lowest_plasma_frequency_eV": 2.78, "highest_plasma_frequency_eV": 4.32, "resistivity_times_mean_free_path_along_best_axis_1e-16_ohm_m2": 15.4, "resistivity_times_mean_free_path_along_worst_axis_1e-16_ohm_m2": 36.7}, "ground_state": {"method": "r²SCAN", "program": "dft", "energy_above_hull_meV_per_atom": 22, "magnetic_order": "none"}, "notes_on_the_results": {"notes": ["The plasma frequency is 4.32 eV along b, 3.89 at 9° from c and 2.78 at 9° from the normal to the bc plane, with a root mean square of 3.72. On their own k-mesh, these sums have 0.39 states per eV and atom at the Fermi level.", "The resistivity times λ is 15.4 × 10⁻¹⁶ Ω m² along b, 19.9 at 11° from c and 36.7 at 11° from the normal to the bc plane, with a harmonic mean of 21.1."]}, "run_times": {"this_property": ["r²SCAN single point with band energies, 13 runs (9 atoms, 240 k-points): from 11 s (bands at 116 k-points) to 37 s (bands at 1,559 k-points) on 16 vCPUs (AMD EPYC), summing to 5.6 min.", "BoltzTraP2, band interpolation and Boltzmann transport, 4 runs (9 atoms, 5 bands): from 5 s (116 irreducible k-points) to 22 s (2,235 irreducible k-points) on 4 vCPUs (Intel Xeon), summing to 41 s.", "BoltzTraP2, band interpolation and Boltzmann transport (9 atoms, 5 bands, 6,238 irreducible k-points): 2.0 min on 32 vCPUs (AMD EPYC).", "Together these used 2.6 vCPU-hours."]}}